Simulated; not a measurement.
{"series": "Monolayers with La on the site of an anion", "what_changes": "the host", "about": "These values are gathered from the members' own records, and the series may have further members that aren't given here. A pair of members is compared in the methods that have both. The methods disagree on it if two put it in opposite orders, each by more than any stated margin, and it's otherwise too close to tell if one is within that margin. Signs are counted likewise. A percentage is null where the mean size is within the margin. Agreement between methods doesn't show that they're right.", "quantities": [{"quantity": "the neutral defect's formation energy, with every element from its own phase, in eV", "methods_and_checks": ["Plane-wave DFT in our DFT code, of single defects or pairs in free-standing monolayers, in cells of 72 to 252 sites at Γ, with no spin–orbit coupling. Each charge's lowest shape and spin was searched for, and charged cells are corrected to a lone defect. HSE06, r²SCAN+rVV10 and rev-vdW-DF2 are relaxed on their own lattices. The screened hybrid, whose exact exchange follows the sheet's screening, is a single point on HSE06's structure. X_Y is X on a site of Y, v a vacancy, ad an adatom and i an interstitial. The levels missed their lab check, by about 15% of the gap against 12 that were measured on substrates, and ordered those no better than chance. HSE06's type of doping was right in 24 of 26 cases. No formation energy was checked against a measurement."], "members": [{"member": "La_S in MoS₂", "HSE06": 0.41, "r²SCAN+rVV10": 0.46, "rev-vdW-DF2": 0.68}, {"member": "La_S in WS₂", "HSE06": 1.2, "r²SCAN+rVV10": 1.16, "rev-vdW-DF2": 1.33}, {"member": "La_Se in WSe₂", "HSE06": 1.26, "r²SCAN+rVV10": 1.15, "rev-vdW-DF2": 1.27}, {"member": "La_Se in MoSe₂", "HSE06": 0.62, "r²SCAN+rVV10": 0.62, "rev-vdW-DF2": 0.79}, {"member": "La_Te in MoTe₂", "HSE06": 0.41, "r²SCAN+rVV10": 0.39, "rev-vdW-DF2": 0.55}, {"member": "La_N in h-BN", "note": "At the charge 0 the same atoms were 0.9 eV lower as another defect, in HSE06, which isn't counted.", "HSE06": 9.11, "r²SCAN+rVV10": 9.19, "rev-vdW-DF2": 8.82}, {"member": "La_S in HfS₂", "note": "The defect overlaps its images, so this value depends on the cell's size. In r²SCAN+rVV10 it moves by +0.17 eV from Γ to the zone's boundary. In r²SCAN+rVV10, rev-vdW-DF2 and r²SCAN+rVV10 in VASP a carrier spreads over the cell, unlike in HSE06. At the charge 0, r²SCAN+rVV10 has another shape or spin than HSE06, and rev-vdW-DF2 starts from that.", "HSE06": 3.11, "r²SCAN+rVV10": 2.94, "rev-vdW-DF2": 2.41}], "agreement": {"margin": 0.1, "all methods": {"on_each_member's_sign": {"agree": 7, "disagree": 0}, "on_each_pair's_order": {"agree": 19, "disagree": 0, "too_close_to_tell": 2}}, "r²SCAN+rVV10 against HSE06": {"on_each_member's_sign": {"agree": 7, "disagree": 0}, "on_each_pair's_order": {"agree": 19, "disagree": 0, "too_close_to_tell": 2}, "mean_difference": -0.03, "mean_absolute_difference_as_percent_of_the_mean_size": 2.9, "mean_absolute_difference_in_changes_between_members_as_percent_of_their_mean_size": 3.5}, "rev-vdW-DF2 against HSE06": {"on_each_member's_sign": {"agree": 7, "disagree": 0}, "on_each_pair's_order": {"agree": 19, "disagree": 0, "too_close_to_tell": 2}, "mean_difference": -0.0386, "mean_absolute_difference_as_percent_of_the_mean_size": 10.6, "mean_absolute_difference_in_changes_between_members_as_percent_of_their_mean_size": 12.3}}}, {"quantity": "the (+1/0) level, in eV above the middle of each method's own gap", "methods_and_checks": ["Plane-wave DFT in our DFT code, of single defects or pairs in free-standing monolayers, in cells of 72 to 252 sites at Γ, with no spin–orbit coupling. Each charge's lowest shape and spin was searched for, and charged cells are corrected to a lone defect. HSE06, r²SCAN+rVV10 and rev-vdW-DF2 are relaxed on their own lattices. The screened hybrid, whose exact exchange follows the sheet's screening, is a single point on HSE06's structure. X_Y is X on a site of Y, v a vacancy, ad an adatom and i an interstitial. The levels missed their lab check, by about 15% of the gap against 12 that were measured on substrates, and ordered those no better than chance. HSE06's type of doping was right in 24 of 26 cases. No formation energy was checked against a measurement."], "members": [{"member": "La_S in MoS₂", "note": "HSE06's gap is 2.22 eV.", "HSE06": -0.38, "screened hybrid": -0.32, "r²SCAN+rVV10": -0.37, "rev-vdW-DF2": -0.46}, {"member": "La_S in WS₂", "note": "HSE06's gap is 2.36 eV.", "HSE06": -0.5, "screened hybrid": -0.45, "r²SCAN+rVV10": -0.46, "rev-vdW-DF2": -0.55}, {"member": "La_Se in WSe₂", "note": "HSE06's gap is 2.08 eV.", "HSE06": -0.53, "screened hybrid": -0.48, "r²SCAN+rVV10": -0.48, "rev-vdW-DF2": -0.56}, {"member": "La_Se in MoSe₂", "note": "HSE06's gap is 1.98 eV.", "HSE06": -0.42, "screened hybrid": -0.36, "r²SCAN+rVV10": -0.38, "rev-vdW-DF2": -0.48}, {"member": "La_Te in MoTe₂", "note": "HSE06's gap is 1.57 eV.", "HSE06": -0.36, "screened hybrid": -0.3, "r²SCAN+rVV10": -0.32, "rev-vdW-DF2": -0.39}, {"member": "La_N in h-BN", "note": "HSE06's gap is 5.67 eV. At the charge 0 the same atoms were 0.9 eV lower as another defect, in HSE06, which isn't counted.", "HSE06": -0.67, "screened hybrid": -0.37, "r²SCAN+rVV10": -0.88, "rev-vdW-DF2": -0.85}, {"member": "La_S in HfS₂", "note": "HSE06's gap is 2.18 eV. In r²SCAN+rVV10, rev-vdW-DF2, r²SCAN+rVV10 with spin–orbit coupling and r²SCAN+rVV10 in VASP a carrier spreads over the cell, unlike in HSE06. At the charge +1, r²SCAN+rVV10 has another shape or spin than HSE06, and rev-vdW-DF2 starts from that. At the charge 0, r²SCAN+rVV10 has another shape or spin than HSE06, and rev-vdW-DF2 starts from that.", "HSE06": 0.8, "screened hybrid": 0.81, "r²SCAN+rVV10": 0.59, "rev-vdW-DF2": 0.36}], "agreement": {"margin": 0.1, "all methods": {"on_each_member's_sign": {"agree": 7, "disagree": 0}, "on_each_pair's_order": {"agree": 8, "disagree": 1, "too_close_to_tell": 12}}, "screened hybrid against HSE06": {"on_each_member's_sign": {"agree": 7, "disagree": 0}, "on_each_pair's_order": {"agree": 11, "disagree": 1, "too_close_to_tell": 9}, "mean_difference": 0.0843, "mean_absolute_difference_as_percent_of_the_mean_size": 16.1, "mean_absolute_difference_in_changes_between_members_as_percent_of_their_mean_size": 18.5}, "r²SCAN+rVV10 against HSE06": {"on_each_member's_sign": {"agree": 7, "disagree": 0}, "on_each_pair's_order": {"agree": 14, "disagree": 0, "too_close_to_tell": 7}, "mean_difference": -0.0343, "mean_absolute_difference_as_percent_of_the_mean_size": 16.4, "mean_absolute_difference_in_changes_between_members_as_percent_of_their_mean_size": 26.9}, "rev-vdW-DF2 against HSE06": {"on_each_member's_sign": {"agree": 7, "disagree": 0}, "on_each_pair's_order": {"agree": 13, "disagree": 0, "too_close_to_tell": 8}, "mean_difference": -0.124, "mean_absolute_difference_as_percent_of_the_mean_size": 23.8, "mean_absolute_difference_in_changes_between_members_as_percent_of_their_mean_size": 32.0}}}, {"quantity": "the (0/-1) level, in eV above the middle of each method's own gap", "methods_and_checks": ["Plane-wave DFT in our DFT code, of single defects or pairs in free-standing monolayers, in cells of 72 to 252 sites at Γ, with no spin–orbit coupling. Each charge's lowest shape and spin was searched for, and charged cells are corrected to a lone defect. HSE06, r²SCAN+rVV10 and rev-vdW-DF2 are relaxed on their own lattices. The screened hybrid, whose exact exchange follows the sheet's screening, is a single point on HSE06's structure. X_Y is X on a site of Y, v a vacancy, ad an adatom and i an interstitial. The levels missed their lab check, by about 15% of the gap against 12 that were measured on substrates, and ordered those no better than chance. HSE06's type of doping was right in 24 of 26 cases. No formation energy was checked against a measurement."], "members": [{"member": "La_S in MoS₂", "note": "HSE06's gap is 2.22 eV.", "HSE06": 0.63, "screened hybrid": 0.69, "r²SCAN+rVV10": 0.64, "rev-vdW-DF2": 0.57}, {"member": "La_S in WS₂", "note": "HSE06's gap is 2.36 eV.", "HSE06": 0.63, "screened hybrid": 0.67, "r²SCAN+rVV10": 0.65, "rev-vdW-DF2": 0.56}, {"member": "La_Se in WSe₂", "note": "HSE06's gap is 2.08 eV.", "HSE06": 0.5, "screened hybrid": 0.54, "r²SCAN+rVV10": 0.53, "rev-vdW-DF2": 0.44}, {"member": "La_Se in MoSe₂", "note": "HSE06's gap is 1.98 eV.", "HSE06": 0.48, "screened hybrid": 0.55, "r²SCAN+rVV10": 0.52, "rev-vdW-DF2": 0.43}, {"member": "La_Te in MoTe₂", "note": "HSE06's gap is 1.57 eV.", "HSE06": 0.37, "screened hybrid": 0.43, "r²SCAN+rVV10": 0.4, "rev-vdW-DF2": 0.34}, {"member": "La_N in h-BN", "note": "HSE06's gap is 5.67 eV. In HSE06, the screened hybrid, r²SCAN+rVV10, rev-vdW-DF2 and r²SCAN+rVV10 with spin–orbit coupling electrons reach far into the cell's vacuum, so that state may not be bound. At the charge 0 the same atoms were 0.9 eV lower as another defect, in HSE06, which isn't counted.", "HSE06": 2.12, "screened hybrid": 2.31, "r²SCAN+rVV10": 1.75, "rev-vdW-DF2": 1.86}, {"member": "La_S in HfS₂", "note": "HSE06's gap is 2.18 eV. The defect overlaps its images, so this value depends on the cell's size. At the charge 0, r²SCAN+rVV10 has another shape or spin than HSE06, and rev-vdW-DF2 starts from that.", "HSE06": 1.16, "screened hybrid": 1.15}], "agreement": {"margin": 0.1, "all methods": {"on_each_member's_sign": {"agree": 7, "disagree": 0}, "on_each_pair's_order": {"agree": 17, "disagree": 0, "too_close_to_tell": 4}}, "screened hybrid against HSE06": {"on_each_member's_sign": {"agree": 7, "disagree": 0}, "on_each_pair's_order": {"agree": 19, "disagree": 0, "too_close_to_tell": 2}, "mean_difference": 0.0643, "mean_absolute_difference_as_percent_of_the_mean_size": 8.0, "mean_absolute_difference_in_changes_between_members_as_percent_of_their_mean_size": 10.1}, "r²SCAN+rVV10 against HSE06": {"on_each_member's_sign": {"agree": 6, "disagree": 0}, "on_each_pair's_order": {"agree": 13, "disagree": 0, "too_close_to_tell": 2}, "mean_difference": -0.04, "mean_absolute_difference_as_percent_of_the_mean_size": 10.6, "mean_absolute_difference_in_changes_between_members_as_percent_of_their_mean_size": 22.7}, "rev-vdW-DF2 against HSE06": {"on_each_member's_sign": {"agree": 6, "disagree": 0}, "on_each_pair's_order": {"agree": 11, "disagree": 0, "too_close_to_tell": 4}, "mean_difference": -0.0883, "mean_absolute_difference_as_percent_of_the_mean_size": 11.2, "mean_absolute_difference_in_changes_between_members_as_percent_of_their_mean_size": 13.0}}}]}